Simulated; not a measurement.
{"formula": "MgVPt6", "space_group": "P4/mmm", "property": "magnetic moments under pressure", "method": {"name": "r²SCAN, from cells of slightly less and more volume with the shape and atoms relaxed, at 0 K", "program": "dft", "known_error": "In our tests of r²SCAN on three strongly magnetic metals, the net moment's fall with pressure was within 12% of the measured one in two of them, but three times too small in YFe₂, and in 29 crystals whose d ln m/d ln V was 1 or more, another meta-GGA found no magnetic order in half, and typically differed by a factor of two in the rest."}, "notes": ["The values leave out spin–orbit coupling.", "The remaining notes are on the crystal's structure and ground state.", "r²SCAN can give a metal moments that are too large, or that the real one lacks, and can choose the wrong order."], "values": {"log_moment_slope_with_log_volume": 2.6, "hydrostatic_bulk_modulus_GPa": 230}, "structure": {"cell": {"a": 3.906, "c": 7.817}, "sites": [["Mg", "1a", 0, 0, 0], ["V", "1b", 0, 0, 0.5], ["Pt", "1c", 0.5, 0.5, 0], ["Pt", "1d", 0.5, 0.5, 0.5], ["Pt", "4i", 0, 0.5, 0.2572]], "relaxed_in": "r²SCAN", "starting_structure": "a calculated one from the Alexandria database"}, "ground_state": {"method": "r²SCAN", "program": "dft", "energy_above_hull_meV_per_atom": 0, "magnetic_order": "antiferromagnetic"}, "notes_on_the_results": {"notes": ["With 2% less and more volume (steps of 0.02 in ln V), and the shape and atoms relaxed, in the same magnetic order, the pressure changes by +4.85 and −4.37 GPa, which is a bulk modulus of 230 GPa. Each 1% of volume changes a by 0.33% and c by 0.33%.", "The integral of the spin density's size, which is 0.21 μB per atom, changes by −5.21% when squeezed and by +5.17% when stretched, so d ln m/d ln V is 2.60."]}, "run_times": {"this_property": ["r²SCAN relaxation in a fixed cell, 5 runs (16 atoms, 392 k-points, spin-polarised): from 35 s (1 step) to 77 s (3 steps) on 16 vCPUs, summing to 4.7 min."]}}